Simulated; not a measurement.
{"formula": "La2O2(SO4)", "space_group": "C2/c", "property": "sound speeds, the Debye temperature, and rough estimates of the thermal conductivity", "method": {"name": "Christoffel's equation for sound, starting from the crystal as relaxed in r²SCAN+D3", "program": "dft", "run_in": "r²SCAN+D3", "by_quantity": ["Debye temperature, longitudinal speed of sound, transverse speed of sound: r²SCAN+D3, from the elastic constants"], "in_general": "The elastic constants, from strained cells in the ground state's own method, give the speeds and the Debye temperature. Cahill's model gives the conductivity of a glass, and Slack's formula a rough one for the crystal, with no scattering calculated and the anharmonicity guessed from Poisson's ratio. In our test on 51 measured crystals, with r²SCAN's elastic constants, Slack's was typically off by a factor of 2.6, either way. The ground state's own program gives the stresses. Our own scripts fit the elastic constants to them, and apply the published formulas."}, "structure": {"cell": {"a": 14.362, "b": 4.273, "c": 8.356, "beta": 107.02}, "sites": [["La", "8f", 0.1671, 0.0061, 0.0836], ["S", "4e", 0, 0.4428, 0.25], ["O", "8f", 0.0011, 0.2388, 0.3946], ["O", "8f", 0.089, 0.3644, 0.793], ["O", "8f", 0.2472, 0.4868, 0.6235]], "relaxed_in": "r²SCAN+D3", "starting_structure": "a calculated one from the Materials Project"}, "values": {"longitudinal_sound_speed_of_a_polycrystal_in_km/s": 5.6, "shear_sound_speed_of_a_polycrystal_in_km/s": 2.8, "Debye_mean_of_the_sound_speeds_in_km/s": 3.13, "highest_sound_speed_in_any_direction_in_km/s": 5.88, "lowest_sound_speed_in_any_direction_in_km/s": 2.42, "acoustic_impedance_of_a_polycrystal_in_MRayl": 30.8, "Debye_temperature_from_the_elastic_constants_in_K": 390, "least_lattice_thermal_conductivity_at_300_K_by_Cahill's_model_in_W/(m_K)": 0.96, "lattice_thermal_conductivity_at_300_K_by_Slack's_formula_in_W/(m_K)": 2.4}, "notes_on_the_results": {"notes": ["Sound, from the elastic constants by the DFT code's r²SCAN+D3: in a polycrystal 5.60 km/s lengthwise and 2.80 in shear, from a bulk modulus of 115 GPa, a shear modulus of 43.1 GPa and a density of 5.50 g/cm³. Its acoustic impedance is 30.8 MRayl.", "The three waves' speeds in km/s are 5.50, 2.82 and 2.47 along a; 5.57, 3.46 and 2.42 along b; 5.55, 3.45 and 3.01 along c. Over all directions they range from 2.42 to 5.88.", "Debye temperature: 390 K, from a mean speed of 3.13 km/s, which is over the single crystal's directions and weights the slowest waves most.", "Cahill's model gives 0.96 W/(m K) at 300 K for the conductivity that its lattice would have as a glass, which is roughly the least that it could have.", "Slack's formula gives 2.4 W/(m K) at 300 K, for 18 atoms in the primitive cell and a Grüneisen parameter of 2.00, which is only guessed from Poisson's ratio, 0.33. No scattering of phonons was calculated."]}, "run_times": {"this_calculation": ["r²SCAN+D3 relaxation in a fixed cell for the elastic constants, 9 runs (18 atoms, 80 k-points): from 7 s (2 steps) to 31 s (6 steps) on 16 vCPUs, summing to 2.5 min."]}}